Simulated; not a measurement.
{"formula": "Sr2Rh4SbAs3", "space_group": "P-4m2", "property": "Bader charges", "method": {"name": "r²SCAN, with Bader's analysis of the density", "program": "our DFT code", "known_error": "In our tests on over 100 crystals, our DFT code's and VASP's mean charges of an element differed by 0.01 e in the median, and by about 0.3 e at most, in perchlorates, where our DFT code's match a calculation with all the electrons."}, "notes": ["Sites are numbered by element in the order of the structure's list, and are given only where an element's atoms differ by 0.05 e or more.", "A Bader charge is not an oxidation state: in a salt it's usually smaller, and in an alloy it also counts how the atoms share the space.", "Our own script averages the atoms' charges, and gives any maximum of the density on a bond between two like atoms of a non-metal or metalloid to those atoms.", "Electrons between the atoms, as in an electride, count as an atom's unless the density has a maximum there.", "The values leave out spin–orbit coupling.", "The remaining notes are on the crystal's structure and ground state.", "The magnetic orders were compared without spin–orbit coupling, which is strong on Rh, and can change which is lowest."], "caution": "The crystal's structure or ground state is in some doubt; see the notes after the results.", "values": {"mean_charges_e": {"Sr": 1.4, "Rh": -0.52, "Sb": 0.26, "As": -0.32}, "charges_of_unlike_sites_e": {"Rh1": -0.34, "Rh2": -0.34, "Rh3": -0.7, "As1": -0.28, "As2": -0.34}, "mean_basin_volumes_Å3": {"Sr": 17.6, "Rh": 20.1, "Sb": 21.0, "As": 19.7}}, "structure": {"cell": {"a": 4.381, "c": 10.196}, "sites": [["Sr", "2g", 0, 0.5, 0.2464], ["Rh", "1a", 0, 0, 0], ["Rh", "1b", 0.5, 0.5, 0], ["Rh", "2g", 0, 0.5, 0.6317], ["Sb", "1c", 0.5, 0.5, 0.5], ["As", "1d", 0, 0, 0.5], ["As", "2g", 0, 0.5, 0.8753]], "relaxed_in": "r²SCAN", "starting_structure": "a calculated one from the Alexandria database"}, "ground_state": {"method": "r²SCAN", "program": "our DFT code", "energy_above_hull_meV_per_atom": 70, "magnetic_order": "ferromagnetic", "kind_of_order_is_decided_in_this_method": false}, "notes_on_the_results": {"notes": ["The remaining notes are on the crystal's structure and ground state.", "The magnetic order is undecided, since the lowest states are too close to rank with confidence. DFT often gives a metal weak moments that the real one lacks, so this one's may not be real."]}, "run_times": {"this_property": ["Our DFT code, r²SCAN single point with Bader charges (10 atoms, 512 k-points, spin-polarised): 45 s on 16 vCPUs (AMD EPYC)."]}}